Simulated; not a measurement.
{"formula": "YZr2Zn3", "space_group": "P4/mmm", "property": "optical response and colour of a metal", "method": {"name": "r²SCAN", "program": "dft", "known_error": "In our tests on 21 metals, its reflectance near 633 nm missed the measured one by 4 percentage points in the median, but by 19 to 28 in copper, TiN and AuAl₂, and in an earlier test by 38 in VN."}, "notes": ["The spectrum is that of independent particles, without local fields or spin–orbit coupling. The free electrons' damping isn't calculated, but taken as 0.1 eV. The transitions between bands are smeared by 0.1 eV, and their lifetimes, which would smooth peaks and dips, are left out.", "A reflectance is a flat surface's at normal incidence, and the colour is that of its mirror reflection in daylight. They and ε are means over polarisations. The film is free-standing and has that mean ε, and the sunlight is AM1.5G. The sphere is far smaller than the wavelength, and a value for a range is a mean over photon energy. The dip is the lowest clear local minimum from 390 to 750 nm, and its place is only rough.", "The lowest plasmon is taken as the first energy at which ε₁ rises through zero with an ε₂ under 2, or under 5 if that zero is sharp. The strongest peak of energy loss can lie far higher. Over 8 eV ε₁ often grazes zero, so the plasmon can be many eV wide, and another zero could have counted. Its energy hasn't been tested against measurement."], "values": {"unscreened_plasma_energy_of_free_electrons_eV": 2.82, "least_unscreened_plasma_energy_over_polarisations_eV": 2.51, "polarisation_of_plasmon_and_onset": "across c", "lowest_plasmon_eV": 14.39, "interband_onset_eV": null, "reflectance_percent": {"450 nm": 50, "550 nm": 55, "633 nm": 52, "650 nm": 52}, "permittivity_at_633_nm": {"ε1": 6.6, "ε2": 23}, "dip_in_reflectance": {"wavelength_nm": 410, "reflectance_percent": 46}, "interband_ε2": {"0.5 eV": 41, "0.75 eV": 28, "1 eV": 23, "1.25 eV": 23, "1.5 eV": 26, "2 eV": 24, "3 eV": 13, "5 eV": 6.5}, "colour_CIELAB": {"L*": 79, "a*": -3, "b*": 4, "C*": 5}, "sunlight_absorbed_by_an_opaque_piece_percent": 47, "daylight_through_a_10_nm_film_percent": 20, "width_of_hyperbolic_range_eV": 0.0, "absorption_of_a_small_sphere_in_water_um2_per_um3": {"400 to 700 nm": 14, "700 to 1350 nm": 4.7}, "mean_interband_ε2_from_800_to_2500_nm": 26}, "structure": {"cell": {"a": 3.402, "c": 10.16}, "sites": [["Y", "1a", 0, 0, 0], ["Zr", "2g", 0, 0, 0.3404], ["Zn", "1d", 0.5, 0.5, 0.5], ["Zn", "2h", 0.5, 0.5, 0.1865]], "relaxed_in": "r²SCAN", "starting_structure": "a calculated one from the Alexandria database"}, "ground_state": {"method": "r²SCAN", "program": "dft", "energy_above_hull_meV_per_atom": 23, "magnetic_order": "none"}, "notes_on_the_results": {"notes": ["The free electrons' plasma energy is 2.82 eV (3.0 across c and 2.5 along c). The plasmon is given for light polarised across c, where the crystal conducts best. That polarisation's ε₁ first rises through zero at 0.60 eV, but with an ε₂ of 34 that is too damped to count as a plasmon. The lowest zero that is sharp, or has little loss, is the plasmon at 14.39 eV. By axis, the lowest plasmons are: none under 8 eV (a zero at 0.60 eV is too damped) across c and 5.67 eV (a zero at 0.27 eV is too damped) along c.", "Up to 8 eV, the mean ε₂ of the transitions between bands has a local peak of 8.7 at 7.2 eV. For light polarised across c, the ε₂ of the transitions between bands is already over 1 at 0.3 eV, the lowest energy that is looked at, so no onset is given. A clear window, in which it stays under 1 just above the plasmon, is looked for only where the plasmon lies under 5 eV.", "At 633 nm, depending on the polarisation, it reflects 53% across c and 51% along c, a contrast of 2 points.", "Between 0.5 and 5 eV, a small sphere of it in water absorbs with its most prominent peak at 4.24 eV, where its cross-section for each volume is 61 μm² per μm³ and ε is −2.0 + 6.7i for the polarisation that absorbs most. By 5 eV that cross-section has risen further, to 76. The sphere's plasmon needs ε₁ near −3.5 and a small ε₂.", "From 2.71 eV to 2.99 eV, ε₁ is negative for one polarisation and positive for another, and that is the widest of several such stretches. But to count as hyperbolic it has to be larger in size than ε₂ in both, and no such range is 0.05 eV wide. Within that stretch it comes nearest at 2.86 eV, where ε is −1.2 + 13i across c and 1.3 + 14i along c."]}, "run_times": {"this_property": ["r²SCAN single point with independent-particle optics (6 atoms, 486 k-points, 87 bands, k·p interpolation between the k-points): 44 s on 4 vCPUs (AMD EPYC)."]}}